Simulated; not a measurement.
{"formula": "MgInMoO4", "space_group": "Imma", "property": "band gap", "method": {"name": "HSE06, without phonons or spin–orbit coupling", "program": "dft", "known_error": "In our one test on a magnet of a 4d or 5d metal HSE06's gap was about 2 eV wider than the measured one, and in 44 magnetic insulators of 3d metals it missed by 0.7 eV on average."}, "notes": ["Whether the gap is direct is judged in the zone of the magnetic cell, which is twice as large as the crystal's primitive cell and folds its bands.", "HSE06 with spin–orbit coupling isn't set up here for magnets.", "Spin–orbit coupling, which is left out, may change this gap.", "An atomic sphere holds only a third to three quarters of a 4d or 5d ion's spin.", "The remaining notes are on the crystal's structure and ground state.", "The gap in r²SCAN+U may be too narrow, but a U on Mo or W can also open a gap in a crystal that is really a metal.", "r²SCAN+U can choose the wrong magnetic order, or give one to a crystal that really has none."], "caution": "Some of these results are doubtful; see the notes after them.", "values": {"band_gap_eV": 2.03, "gap_type": "indirect", "least_direct_gap_eV": 2.22, "band_gap_with_spin_orbit_eV": null, "sizes_of_the_largest_moments_within_atomic_spheres_μB": {"Mo": 1.72}}, "structure": {"cell": {"a": 6.344, "b": 6.128, "c": 8.976}, "sites": [["Mg", "4e", 0, 0.25, 0.6245], ["In", "4c", 0.25, 0.25, 0.25], ["Mo", "4a", 0, 0, 0], ["O", "8h", 0, 0.0089, 0.2393], ["O", "8i", 0.2397, 0.25, 0.0063]], "relaxed_in": "r²SCAN+U (U = 2.7 eV on Mo)", "starting_structure": "a calculated one from the Alexandria database"}, "ground_state": {"method": "r²SCAN+U", "program": "dft", "energy_above_hull_meV_per_atom": 28, "band_gap_eV": 2.1, "magnetic_order": "antiferromagnetic"}, "notes_on_the_results": {"notes": ["HSE06 can hold up moments and open a false gap in a compound of a 4d or 5d metal that is really a metal, as many ruthenates and molybdates are.", "The remaining notes are on the crystal's structure and ground state.", "A U works against bonds between atoms of Mo or W, and favours moments in their place. In this crystal, atoms of Mo or W have moments, and their polyhedra share edges or faces. Not all such neighbours really bond. But if these do, their moments, their couplings and the gap may be false, and a form with shorter bonds may be more stable. An oxide may also seem much more stable than it is: of 36 with such moments, the U lowered the energy above the hull in 28, and by over 100 meV per atom in 11."]}, "run_times": {"this_property": ["HSE06 single point with band energies (28 atoms, 24 k-points, bands at 3 k-points, spin-polarised): 58 s on 16 vCPUs (AMD EPYC).", "PBEsol+U single point (28 atoms, 15 k-points, spin-polarised): 12 s on 4 vCPUs (AMD EPYC).", "HSE06 single point (28 atoms, 24 k-points, spin-polarised): 37 s on 16 vCPUs (AMD EPYC).", "Together these used 26 vCPU-minutes."]}}